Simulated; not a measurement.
{"formula": "HfFeNi4", "space_group": "F-43m", "property": "relaxed structure and formation energy", "method": {"name": "r²SCAN", "program": "dft", "known_error": "On magnetic metals in our tests, it missed measured formation enthalpies by 0.08 eV per atom and volumes by 2% on average. Its competing phases and elements may have used any of our builds. Put on one zero, their energies agreed within 0.13 meV per atom in nine of ten, but about one magnetic run in fifty ended in another state."}, "notes": ["A learned potential took the relaxation's first steps, and DFT finished it. No distortion of lower symmetry was looked for, except any that an order of spins or orbitals brings, so the crystal may be unstable against one.", "The values with spin–orbit coupling rest on a further run, with no atom moved and the spins started along c. All the others leave it out.", "The hull is built from a list of measured and predicted phases of these elements, in the same method. Most of those were relaxed by a learned potential and then loosely by DFT, which in a few left the potential's cell as it was.", "In our tests the cohesive energies of 22 transition metals missed by 0.4 eV per atom on average, and a compound carries its elements' errors in proportion.", "The states at the Fermi level are averaged over about 0.1 eV.", "Our list of phases has no other structure of this formula, so none was compared.", "r²SCAN puts the magnetic metals Cr, Fe and Co too low in energy beside many of their compounds, so one that has been made can seem unstable, most of all where that element is among its competing phases. In our tests, the formation energies of CoSb, Co₂P, Zr₂Co, HfCo₂, FeGe, FeSi and Cr₃Si lay about 0.1 to 0.2 eV per atom above measured ones, but those of Pt's alloys with Cr or Fe (CrPt₃, FePt, FePt₃ and Fe₃Pt) lay about as far below.", "r²SCAN can give a metal moments that are too large, or that the real one lacks, and can choose the wrong order."], "values": {"formation_energy_eV_per_atom": -0.283, "energy_above_hull_meV_per_atom": 86, "cohesive_energy_eV_per_atom": 5.22, "band_gap_eV": 0.0, "states_at_fermi_level_per_eV_per_atom": 0.42, "unenhanced_sommerfeld_coefficient_mJ_per_K2_per_mol_of_atoms": 0.99, "density_g_per_cm3": 10.48, "volume_Å3_per_atom": 12.39, "magnetic_order": "ferromagnetic", "kind_of_order_is_decided_in_this_method": true, "net_moment_μB_per_formula_unit": 4.15, "formation_energy_with_spin_orbit_eV_per_atom": -0.284, "band_gap_with_spin_orbit_eV": 0.0, "states_at_fermi_level_with_spin_orbit_per_eV_per_atom": 0.44, "dimensions_of_bonding": 3, "is_polar": false, "nearest_neighbours_Å": {"Ni–Ni": 2.34, "Fe–Ni": 2.77, "Hf–Ni": 2.77}, "neighbours": {"Hf": "12 Ni at 2.77 Å and 4 Fe at 2.89 Å", "Fe": "12 Ni at 2.77 Å and 4 Hf at 2.89 Å", "Ni": "6 Ni (3 at 2.34 and 3 at 2.38 Å), 3 Fe at 2.77 Å and 3 Hf at 2.77 Å [icosahedron]"}, "lowest_mixture_of_other_formulas": [{"formula": "HfNi3", "space_group": "P6_3/mmc", "share_of_atoms": 0.667, "formation_energy_eV_per_atom": -0.501}, {"formula": "FeNi", "space_group": "P4/mmm", "share_of_atoms": 0.333, "formation_energy_eV_per_atom": -0.105, "structure_is_from": "the Materials Project"}], "energy_above_that_mixture_meV_per_atom": 86}, "structure": {"cell": {"a": 6.674}, "sites": [["Hf", "4a", 0, 0, 0], ["Fe", "4c", 0.25, 0.25, 0.25], ["Ni", "16e", 0.624, 0.624, 0.624]], "relaxed_in": "r²SCAN", "before_relaxation": {"source": "a calculated one from the Alexandria database", "space_group": "F-43m", "cell": {"a": 6.722}, "sites": [["Hf", "4a", 0, 0, 0], ["Fe", "4c", 0.25, 0.25, 0.25], ["Ni", "16e", 0.6242, 0.6242, 0.6242]]}}, "notes_on_the_results": {"notes": ["The formation energy is relative to hcp Hf, ferromagnetic bcc Fe and ferromagnetic fcc Ni."]}, "run_times": {"relaxation_and_ground_state": ["The learned potential PET-OMat, first guess at the structure, which DFT may not use (6 atoms): 6 s on 4 vCPUs (AMD EPYC).", "r²SCAN single point, 7 runs (6 atoms): from 7 s (9×9×9 k-mesh, light settings) to 16 s (11×11×11 k-mesh, spin-polarised) on 4 vCPUs (AMD EPYC), summing to 77 s.", "r²SCAN single point, 5 runs (spin-polarised): from 11 s (12 atoms, 432 k-points, light settings) to 45 s (24 atoms, 216 k-points, light settings) on 16 vCPUs (AMD EPYC), summing to 2.4 min.", "r²SCAN relaxation (6 atoms, 8×8×8 k-mesh, spin-polarised, 4 steps): 18 s on 4 vCPUs (AMD EPYC).", "r²SCAN relaxation, 2 runs (spin-polarised): 18 s (12 atoms, 256 k-points, 6 steps) and 66 s (24 atoms, 128 k-points, 5 steps) on 16 vCPUs (AMD EPYC).", "r²SCAN single point (12 atoms, 432 k-points, spin-polarised, light settings): 2.9 min on 4 vCPUs (AMD EPYC).", "r²SCAN single point with band energies (6 atoms, 11×11×11 k-mesh, bands at 108 k-points, spin-polarised): 28 s on 4 vCPUs (AMD EPYC).", "r²SCAN single point with density of states (6 atoms, 6×6×6 k-mesh, 12×12×12 k-mesh for the density of states, spin-polarised): 16 s on 4 vCPUs (AMD EPYC).", "r²SCAN+SOC single point with density of states (6 atoms, 6×6×6 k-mesh, 12×12×12 k-mesh for the density of states): 22 s on 16 vCPUs (AMD EPYC).", "Together these used 87 vCPU-minutes."]}}